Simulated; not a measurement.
{"formula": "Np3CmO8", "space_group": "R-3m", "property": "relaxed structure and formation energy", "method": {"name": "r²SCAN", "program": "dft", "known_error": "On compounds of Pa to Cm in our tests, with or without rVV10, it missed over 50 measured formation enthalpies by 0.07 to 0.08 eV per atom and 147 volumes by 2.2% on average."}, "notes": ["DFT took every step of the relaxation. No distortion of lower symmetry was looked for, except any that an order of spins or orbitals brings, so the crystal may be unstable against one.", "The values with spin–orbit coupling rest on a further run, with no atom moved and the spins started along c. All the others leave it out. With Pa to Cm we haven't tested the coupling's effect on the formation energy against measurement, and it can differ much between functionals and between programs.", "The hull is built from a list of measured and predicted phases of these elements, in the same method. Most of those were relaxed by a learned potential and then loosely by DFT, which in a few left the potential's cell as it was.", "In our tests the cohesive energies of Th to Cm missed by up to 1 eV per atom.", "The density takes Cm's mass number as 247.", "A label such as Np1 counts that element's sites, in the structure's order.", "Nearly all the compounds of Cm from which the hull is built are copies of like elements' compounds, so a missing competing phase is likelier than usual.", "A partly filled 5f shell has several states in r²SCAN, and a calculation can end in one that is up to 0.1 eV per atom above the lowest, with another gap and another ranking of the magnetic orders.", "The moments on neptunium are the spins alone, without the orbital moment, which opposes the spin and is usually as large or larger. The real moments on neptunium, and their order, may be quite different, or they may vanish.", "Its two gaps alone don't show whether spin–orbit coupling has inverted the bands.", "r²SCAN can choose the wrong magnetic order, or give one to a crystal that really has none."], "structure": {"cell": {"a": 3.868, "c": 37.002}, "sites": [["Np", "3a", 0, 0, 0], ["Np", "6c", 0, 0, 0.2501], ["Cm", "3b", 0, 0, 0.5], ["O", "6c", 0, 0, 0.0617], ["O", "6c", 0, 0, 0.1917], ["O", "6c", 0, 0, 0.3125], ["O", "6c", 0, 0, 0.4328]], "relaxed_in": "r²SCAN", "before_relaxation": {"source": "a guess, made by putting other elements into another crystal's structure, with its cell estimated from like compounds, by learned potentials and a fit to DFT's volumes", "space_group": "R-3m", "cell": {"a": 3.819, "c": 37.349}, "sites": [["Np", "3a", 0, 0, 0], ["Np", "6c", 0, 0, 0.2502], ["Cm", "3b", 0, 0, 0.5], ["O", "6c", 0, 0, 0.0621], ["O", "6c", 0, 0, 0.188], ["O", "6c", 0, 0, 0.3129], ["O", "6c", 0, 0, 0.4365]]}}, "values": {"formation_energy_eV_per_atom": -3.585, "energy_above_hull_meV_per_atom": 15, "cohesive_energy_eV_per_atom": 6.88, "band_gap_eV": 0.2, "gap_is_direct": false, "least_direct_gap_eV": 0.31, "density_g_per_cm3": 11.29, "volume_Å3_per_atom": 13.31, "magnetic_order": "ferromagnetic", "kind_of_order_is_decided_in_this_method": true, "net_moment_μB_per_formula_unit": 15.0, "formation_energy_with_spin_orbit_eV_per_atom": -3.588, "band_gap_with_spin_orbit_eV": 0.13, "dimensions_of_bonding": 3, "is_polar": false, "nearest_neighbours_Å": {"Np–O": 2.16, "Cm–O": 2.42}, "neighbours": {"Np1": "8 O (2 at 2.28 and 6 at 2.36 Å) [NpO₈ cube]", "Np2": "8 O (1 at 2.16, 4 at 2.31 and 3 at 2.37 Å) [NpO₈ cube]", "Cm": "8 O (6 at 2.42 and 2 at 2.49 Å) [CmO₈ cube]", "O1 and O3": "4 Np at 2.28 to 2.37 Å", "O2": "1 Np at 2.16 Å and 3 Cm at 2.42 Å", "O4": "3 Np at 2.31 Å and 1 Cm at 2.49 Å"}, "shortest_distances_of_other_pairs_Å": {"Np–Np": 3.8, "Np–Cm": 3.81, "Cm–Cm": 3.87}, "lowest_mixture_of_other_formulas": [{"formula": "Np9CmO20", "space_group": "P-1", "share_of_atoms": 0.625, "formation_energy_eV_per_atom": -3.656, "structure_is_by_analogy": true}, {"formula": "NpCmO4", "space_group": "R-3m", "share_of_atoms": 0.375, "formation_energy_eV_per_atom": -3.503, "structure_is_by_analogy": true}], "energy_above_that_mixture_meV_per_atom": 13}, "notes_on_the_results": {"notes": ["Through its 8 O, Np1 shares edges with 12 Np. Through its 8 O, Np2 shares edges with 9 Np and 3 Cm. Through its 8 O, Cm shares edges with 6 Np and 6 Cm.", "The formation energy is relative to α-Np, antiferromagnetic distorted double hcp Cm and O₂ molecules.", "The crystal lies 15 meV per atom above another structure of this formula, one built by analogy in space group Cmmm. That structure has a formation energy of −3.601 eV per atom and 13.3 Å³ per atom, and is listed with 12 atoms in its primitive cell. On its own mesh of k-points, that structure's gap is zero in r²SCAN (a full calculation may find another magnetic order, and a gap that differs by about 1 eV).", "The relaxed crystal is itself among the listed phases, one built by analogy with a form of CeTh₃O₈.", "Neptunium and curium have no stable isotopes, so this crystal is radioactive.", "A distortion to a lower symmetry strains the crystal by up to 0.9% and shifts atoms by up to 0.07 Å, which is averaged out in the structure that is given. Before that averaging, half of Np2 has 8 O at 2.17 to 2.40 Å and half has 8 O at 2.15 to 2.37 Å; Cm has 8 O at 2.40 to 2.53 Å; Np1 has 8 O at 2.26 to 2.37 Å.", "Both edges of the gap belong to the majority spin. Its gap is called direct or indirect in the zone of the magnetic cell, which is twice as large as the crystal's primitive cell and folds its bands. r²SCAN puts the filled 5f levels of neptunium too high and the empty ones too low, so the real gap may be much wider than r²SCAN's, as it was by 1.5 to 2 eV in our tests of three dioxides."]}, "run_times": {"relaxation_and_ground_state": ["r²SCAN single point, 10 runs (12 atoms, spin-polarised): from 46 s (100 k-points) to 2.2 min (100 k-points, light settings) on 4 vCPUs (Intel Xeon), summing to 15 min.", "r²SCAN single point, 15 runs (spin-polarised): from 36 s (12 atoms, 800 k-points) to 10 min (24 atoms, 64 k-points, light settings) on 16 vCPUs, summing to 51 min.", "r²SCAN single point, 2 runs (spin-polarised): 27 min (24 atoms, 400 k-points) and 62 min (48 atoms, 200 k-points) on 32 vCPUs (Intel Xeon).", "r²SCAN relaxation, 9 runs (spin-polarised): from 1.7 min (12 atoms, 256 k-points, 7 steps) to 51 min (48 atoms, 200 k-points, 2 steps) on 16 vCPUs (Intel Xeon), summing to 3.9 h.", "r²SCAN relaxation, 2 runs (spin-polarised): 58 min (24 atoms, 120 k-points, 21 steps) and 97 min (48 atoms, 60 k-points, 14 steps) on 32 vCPUs (Intel Xeon).", "r²SCAN relaxation, with its SCF unconverged, 2 runs (spin-polarised): 3.7 min (48 atoms, 60 k-points) and 31 min (24 atoms, 120 k-points, 14 steps) on 16 vCPUs.", "r²SCAN single point, with its SCF unconverged, 2 runs (spin-polarised): 16 min (24 atoms, 400 k-points) and 32 min (48 atoms, 200 k-points) on 16 vCPUs (Intel Xeon).", "r²SCAN single point with band energies, 3 runs (24 atoms, spin-polarised): from 95 s (40 k-points, bands at 19 k-points) to 3.9 min (140 k-points, bands at 130 k-points) on 16 vCPUs (Intel Xeon), summing to 8.3 min.", "r²SCAN+SOC single point with band energies, 2 runs (24 atoms, 40 k-points): 15 min (bands at 19 k-points) and 80 min (with a search for the band edges over many further k-points) on 16 vCPUs (Intel Xeon).", "Together these used 256 vCPU-hours."]}}